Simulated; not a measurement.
{"material": "amorphous SiO₂/largely crystalline HfO₂ with an oxide layer of 50% W and 50% Zr, at 10.9×10¹⁴ cations/cm²", "family": "thinner and thicker dipole layers between amorphous silica and largely crystalline hafnia", "design": {"dopant": "Zr", "codopant": "W", "share": 50, "cations": 12}, "added_cations_1e14_per_cm2": {"W": 5.44, "Zr": 5.44}, "method": "Learned potentials made this structure. NEP89 quenched the two films, and PET-MAD relaxed them, and then, with every mass set to 25 u, melted the middle of the stack at 5000 K, held it at 3200 K for 4.5 ps, cooled it to 1400 K in 9 ps and then to 100 K, and relaxed it. r²SCAN at 500 eV (PAW, Γ point, dipole correction) then relaxed it for up to 12 steps, towards 0.12 eV/Å. Atoms tagged 0 stayed where the potentials put them, and those tagged 2 moved as one body. The undoped stacks' and crystalline oxides' values were calculated beforehand in the DFT code, with the same PAW files. A threshold shift is the vacuum step of a blank, which is the same stack with a layer of HfO₂, less this stack's. The blank's layer has as many cations as this one. What HSE06 adds to the blank is taken from a blank with eight. No cell was tested for whether bonds still join the silica to the hafnia.", "check_against_measurements": "At this dose the method failed its check. With La, Al and Y, mean shifts from the blank were 0.37 V off, where predicting no shift gives 0.29, though the three came out in the measured order. From the stack with no layer, which wasn't the check's zero, they were 0.20 V off. The measured values were interpolated or scaled from other doses, and the other elements and quantities are unchecked at this one. No measured shift was compared for W. No measured shift was compared for Zr.", "limits": "There is no silicon channel, gate metal or fixed charge, and the layer was put at the interface by hand. The potentials have no explicit long-range electrostatics. PET-MAD's energies favour large dipoles more than r²SCAN's do, so it probably exaggerates differences between layers. The slab's free faces can set its gap. The melt's height is fixed by an assumed volume for each oxide, which the added thickness mostly repeats.", "note": "This is one small glass. Its step scatters from glass to glass by 0.6 to 1.2 V, depending on the layer, so only the mean of many is a prediction. A state's shares are as the DFT code divides it among the atoms, and another division would give other shares.", "zero_of_the_shifts": "The blank only adds HfO₂ to HfO₂, which should shift nothing, yet its vacuum step lies 0.41 ± 0.05 V from that of the stack with no layer, for an unknown cause. So the zero of these shifts is unsure by about that much, and those from the blank were mostly more negative than the measured ones. This layer's mean shift is negative from the blank and positive from the stack with no layer, so the calculation doesn't show which way it moves a threshold.", "threshold_shift_of_all_cells_V": {"mean": -0.16, "standard_error": 0.068, "cells": 128, "mean_from_the_stack_with_no_layer": 0.25}, "r2SCAN": {"vacuum_step_hafnia_less_silica_eV": -0.199, "slab_gap_eV": 2.083, "highest_filled_state_shares": {"O": 0.95, "Si": 0.0, "Hf": 0.05, "W": 0.0, "Zr": 0.0}, "lowest_empty_state_shares": {"O": 0.38, "Si": 0.02, "Hf": 0.0, "W": 0.58, "Zr": 0.03}, "threshold_shift_V": -1.238, "largest_force_left_eV_per_angstrom": 0.12, "dopants": {"W": {"effective_coordination_number": 4.65, "oxygen_bond_angstrom": 1.833, "share_of_its_oxygens_on_Si": 0.19, "share_of_its_oxygens_on_Hf": 0.19}, "Zr": {"effective_coordination_number": 5.31, "oxygen_bond_angstrom": 2.073, "share_of_its_oxygens_on_Si": 0.16, "share_of_its_oxygens_on_Hf": 0.39}}, "Si_O_Si_bridges": 42, "oxygens_on_one_Si": 12, "O_O_bonds": 0}, "structure_from_the_learned_potentials": {"cell_angstrom": [10.5, 10.5, 31.0], "elements": "O O O O Si O Si O O O O O Si O O Si Si Si O Si Si O O O Si O Si O O Si O O O Si O O O O O Si Si O O Si O O O O O Si Si O O O O O O Si Si O Si O O O Si Si O O Si O O Si O Hf Hf O O O O O O O O O O O O Hf O O Hf Hf O O O Hf Hf O O Hf O Hf Hf O Hf Hf Hf Hf O O Hf O Hf O O O O O O O O O O Hf O O O O Hf Hf Hf Hf O O O O Hf O Hf O O Hf O O O O O O W O O O Zr O O O W W O O O O O O O O W O O Zr O O O O O Zr Zr O O Zr O Zr W O W O", "tags": "010011110010000101000110111100010010000011101100100010111111000110101101212112222211122112221222111211121121112222121111211121222112122222212111111111111111111111111111111111111111111111", "positions_angstrom": [[7.958, 3.794, 7.361], [6.116, 8.324, 9.744], [5.118, 6.359, 5.061], [9.864, 5.05, 5.81], [2.917, 9.658, 9.299], [0.825, 2.8, 9.496], [3.255, 4.69, 10.776], [5.564, 1.023, 11.361], [9.252, 0.925, 7.512], [0.346, 1.408, 5.379], [6.368, 5.692, 11.068], [6.62, 9.999, 7.375], [1.799, 3.466, 8.323], [5.679, 4.941, 7.15], [5.818, 0.955, 5.202], [0.075, 7.58, 11.746], [1.825, 1.175, 6.057], [6.832, 7.248, 10.781], [1.164, 7.209, 6.268], [4.845, 2.131, 5.752], [5.746, 4.946, 5.517], [6.199, 3.709, 9.373], [8.167, 9.26, 14.13], [1.703, 10.051, 6.062], [0.888, 1.332, 10.199], [3.848, 8.143, 13.12], [6.173, 3.306, 15.506], [7.204, 2.945, 11.468], [5.318, 7.782, 7.39], [0.31, 5.913, 6.842], [3.46, 8.271, 5.716], [1.946, 4.49, 11.676], [8.858, 8.914, 8.541], [5.643, 9.071, 8.324], [3.09, 8.792, 10.641], [2.117, 8.838, 8.141], [7.311, 4.863, 5.052], [4.976, 3.59, 5.001], [1.847, 2.175, 7.345], [2.095, 8.552, 6.542], [9.418, 7.516, 9.119], [9.908, 8.961, 12.275], [7.627, 0.766, 9.619], [9.296, 1.217, 5.883], [7.52, 4.16, 15.808], [3.042, 4.086, 9.253], [4.357, 10.012, 8.642], [9.771, 6.56, 7.867], [8.267, 6.949, 10.098], [6.4, 3.652, 7.834], [5.002, 7.804, 5.79], [8.697, 2.614, 5.307], [0.187, 7.664, 10.125], [8.28, 0.032, 5.333], [10.156, 0.352, 9.842], [8.066, 0.469, 12.13], [3.635, 6.28, 10.983], [8.911, 0.068, 8.842], [7.128, 1.29, 11.094], [1.606, 7.373, 12.311], [6.719, 10.214, 5.738], [3.318, 1.574, 5.479], [5.481, 2.404, 7.263], [0.9, 1.468, 11.823], [9.064, 10.118, 13.057], [8.514, 4.124, 5.864], [2.233, 0.559, 9.716], [6.064, 8.851, 5.113], [6.185, 4.104, 10.904], [6.797, 7.901, 12.293], [1.253, 4.799, 7.574], [3.134, 7.646, 11.766], [6.29, 2.354, 24.176], [8.791, 9.254, 21.798], [7.755, 2.352, 25.568], [10.161, 5.805, 20.386], [2.161, 5.795, 20.307], [1.037, 5.855, 24.179], [1.038, 9.359, 24.175], [1.04, 2.358, 24.185], [9.013, 9.368, 23.978], [3.802, 7.608, 25.934], [10.182, 0.469, 22.127], [10.142, 4.089, 22.329], [0.989, 3.683, 18.185], [6.608, 4.1, 25.998], [3.765, 9.369, 23.979], [6.083, 7.612, 20.732], [7.732, 1.652, 19.981], [3.8, 4.106, 25.945], [5.178, 7.603, 24.469], [7.76, 5.851, 25.567], [5.975, 8.189, 18.286], [1.363, 7.607, 25.988], [9.016, 2.355, 23.986], [5.172, 0.605, 24.468], [6.13, 4.309, 20.434], [4.897, 0.628, 22.366], [7.617, 0.48, 22.142], [10.422, 0.608, 24.47], [2.294, 2.42, 20.323], [4.671, 1.964, 12.891], [3.388, 9.363, 21.91], [6.613, 7.602, 25.994], [3.506, 5.84, 21.877], [6.115, 0.509, 20.718], [7.76, 9.356, 25.564], [3.65, 2.422, 21.877], [6.2, 1.926, 16.299], [2.713, 5.412, 14.341], [2.51, 5.855, 25.564], [6.287, 9.354, 24.179], [2.508, 2.356, 25.573], [9.047, 4.106, 25.942], [10.23, 2.393, 20.373], [1.356, 0.605, 25.997], [6.667, 3.787, 18.577], [7.598, 10.016, 17.165], [10.177, 7.642, 22.252], [7.679, 3.964, 21.706], [9.047, 0.604, 25.943], [7.39, 9.231, 20.147], [2.387, 4.104, 22.181], [8.773, 5.829, 21.807], [6.604, 0.605, 25.994], [0.113, 6.214, 15.525], [3.798, 0.608, 25.941], [1.359, 4.109, 25.999], [10.425, 7.608, 24.466], [8.796, 2.222, 21.771], [0.975, 7.489, 20.516], [10.424, 4.104, 24.474], [4.884, 7.559, 22.369], [9.014, 5.857, 23.982], [9.052, 7.609, 25.935], [3.767, 5.852, 23.982], [2.509, 9.359, 25.563], [3.765, 2.36, 23.987], [5.172, 4.101, 24.473], [4.927, 4.186, 22.297], [6.289, 5.85, 24.183], [1.106, 0.778, 20.597], [2.368, 7.574, 22.068], [5.736, 0.493, 18.532], [4.867, 5.932, 20.331], [9.999, 6.191, 12.329], [4.041, 9.898, 16.733], [7.419, 7.397, 16.104], [7.027, 7.813, 14.23], [9.972, 0.668, 13.858], [0.285, 3.387, 13.799], [9.265, 6.718, 17.732], [8.513, 8.51, 18.351], [4.593, 3.841, 11.403], [3.942, 6.943, 16.377], [0.98, 0.81, 18.436], [5.757, 9.624, 17.276], [1.136, 1.636, 13.692], [5.556, 6.368, 14.177], [4.833, 9.336, 20.521], [4.889, 4.26, 16.074], [8.174, 6.426, 14.069], [1.852, 8.36, 15.661], [2.433, 0.69, 22.13], [5.75, 8.887, 15.257], [9.201, 2.232, 17.316], [4.247, 5.737, 15.21], [5.827, 3.143, 13.944], [1.38, 7.399, 18.289], [0.939, 5.144, 13.244], [7.381, 6.056, 20.258], [9.803, 8.799, 19.912], [1.15, 1.988, 15.761], [2.768, 2.444, 13.349], [1.878, 9.391, 20.421], [3.61, 9.403, 14.732], [7.273, 2.048, 18.042], [1.992, 0.098, 14.132], [5.182, 2.383, 20.502], [0.983, 4.118, 20.669], [10.038, 9.058, 16.969], [8.6, 5.817, 16.015], [0.629, 7.655, 16.722], [4.571, 0.44, 14.01], [0.491, 2.182, 17.422], [7.596, 7.633, 22.163]]}, "structure_after_r2SCAN": {"cell_angstrom": [10.5, 10.5, 31.0], "elements": "O O O O Si O Si O O O O O Si O O Si Si Si O Si Si O O O Si O Si O O Si O O O Si O O O O O Si Si O O Si O O O O O Si Si O O O O O O Si Si O Si O O O Si Si O O Si O O Si O Hf Hf O O O O O O O O O O O O Hf O O Hf Hf O O O Hf Hf O O Hf O Hf Hf O Hf Hf Hf Hf O O Hf O Hf O O O O O O O O O O Hf O O O O Hf Hf Hf Hf O O O O Hf O Hf O O Hf O O O O O O W O O O Zr O O O W W O O O O O O O O W O O Zr O O O O O Zr Zr O O Zr O Zr W O W O", "tags": "010011110010000101000110111100010010000011101100100010111111000110101101212112222211122112221222111211121121112222121111211121222112122222212111111111111111111111111111111111111111111111", "positions_angstrom": [[7.958, 3.794, 7.361], [6.124, 8.289, 9.714], [5.118, 6.359, 5.061], [9.864, 5.05, 5.81], [2.924, 9.65, 9.298], [0.82, 2.786, 9.479], [3.303, 4.606, 10.714], [5.598, 0.91, 11.272], [9.252, 0.925, 7.512], [0.346, 1.408, 5.379], [6.396, 5.613, 11.0], [6.62, 9.999, 7.375], [1.799, 3.466, 8.323], [5.679, 4.941, 7.15], [5.818, 0.955, 5.202], [0.132, 7.465, 11.693], [1.825, 1.175, 6.057], [6.834, 7.17, 10.703], [1.164, 7.209, 6.268], [4.845, 2.131, 5.752], [5.746, 4.946, 5.517], [6.257, 3.624, 9.372], [8.167, 9.051, 14.078], [1.703, 10.051, 6.062], [0.895, 1.306, 10.155], [3.969, 7.951, 12.988], [6.207, 3.021, 15.402], [7.23, 2.857, 11.484], [5.318, 7.782, 7.39], [0.31, 5.913, 6.842], [3.46, 8.271, 5.716], [2.002, 4.361, 11.59], [8.858, 8.914, 8.541], [5.643, 9.071, 8.324], [3.107, 8.753, 10.609], [2.117, 8.838, 8.141], [7.311, 4.863, 5.052], [4.976, 3.59, 5.001], [1.847, 2.175, 7.345], [2.095, 8.552, 6.542], [9.433, 7.518, 9.109], [9.914, 8.813, 12.245], [7.681, 0.75, 9.609], [9.296, 1.217, 5.883], [7.609, 3.824, 15.547], [3.094, 4.02, 9.186], [4.357, 10.012, 8.642], [9.771, 6.56, 7.867], [8.287, 6.914, 10.061], [6.4, 3.652, 7.834], [5.002, 7.804, 5.79], [8.697, 2.614, 5.307], [0.224, 7.643, 10.077], [8.28, 0.032, 5.333], [10.226, 0.277, 9.758], [8.071, 0.33, 12.109], [3.653, 6.205, 10.841], [8.936, 0.049, 8.826], [7.162, 1.209, 11.09], [1.662, 7.3, 12.252], [6.719, 10.214, 5.738], [3.318, 1.574, 5.479], [5.481, 2.404, 7.263], [0.797, 1.382, 11.761], [9.056, 9.953, 13.034], [8.514, 4.124, 5.864], [2.278, 0.567, 9.724], [6.064, 8.851, 5.113], [6.217, 4.017, 10.903], [6.786, 7.802, 12.214], [1.253, 4.799, 7.574], [3.169, 7.543, 11.666], [6.355, 1.663, 23.811], [8.856, 8.595, 21.47], [7.82, 1.661, 25.204], [10.23, 5.15, 20.032], [2.227, 5.147, 19.949], [1.102, 5.164, 23.814], [1.102, 8.668, 23.811], [1.105, 1.667, 23.821], [9.078, 8.677, 23.613], [3.866, 6.917, 25.57], [10.254, -0.196, 21.765], [10.203, 3.388, 21.95], [1.027, 3.182, 18.02], [6.672, 3.409, 25.633], [3.829, 8.678, 23.614], [6.142, 6.938, 20.369], [7.813, 0.992, 19.657], [3.864, 3.415, 25.58], [5.242, 6.912, 24.104], [7.825, 5.16, 25.202], [5.993, 7.59, 18.001], [1.427, 6.916, 25.623], [9.08, 1.664, 23.622], [5.236, -0.086, 24.103], [6.205, 3.643, 20.086], [4.949, -0.059, 22.013], [7.688, -0.182, 21.82], [10.486, -0.083, 24.106], [2.374, 1.743, 19.977], [4.644, 1.786, 12.804], [3.463, 8.692, 21.558], [6.678, 6.912, 25.629], [3.58, 5.17, 21.515], [6.186, -0.147, 20.412], [7.825, 8.665, 25.2], [3.714, 1.756, 21.524], [6.275, 1.548, 15.988], [2.843, 5.098, 14.181], [2.574, 5.164, 25.2], [6.352, 8.663, 23.814], [2.573, 1.665, 25.208], [9.112, 3.416, 25.577], [10.308, 1.706, 19.965], [1.421, -0.086, 25.632], [6.763, 3.127, 18.242], [7.57, 9.538, 16.971], [10.242, 6.972, 21.892], [7.757, 3.298, 21.338], [9.112, -0.087, 25.578], [7.46, 8.604, 19.809], [2.459, 3.44, 21.822], [8.839, 5.159, 21.442], [6.669, -0.086, 25.629], [0.222, 5.868, 15.153], [3.863, -0.083, 25.576], [1.424, 3.418, 25.635], [10.49, 6.916, 24.101], [8.891, 1.561, 21.41], [1.052, 6.832, 20.194], [10.488, 3.413, 24.109], [4.949, 6.878, 21.995], [9.079, 5.166, 23.617], [9.117, 6.918, 25.57], [3.832, 5.161, 23.617], [2.574, 8.668, 25.198], [3.83, 1.669, 23.622], [5.237, 3.41, 24.108], [4.997, 3.525, 21.93], [6.353, 5.16, 23.818], [1.194, 0.094, 20.26], [2.43, 6.905, 21.728], [5.71, -0.036, 18.259], [4.94, 5.263, 19.96], [10.104, 6.025, 12.176], [3.998, 9.44, 16.579], [7.518, 7.034, 15.923], [7.079, 7.559, 14.088], [9.961, 0.495, 13.845], [0.306, 3.21, 13.751], [9.446, 6.251, 17.377], [8.549, 7.999, 18.052], [4.623, 3.764, 11.352], [3.998, 6.614, 16.23], [1.124, 0.214, 18.089], [5.718, 9.064, 17.064], [1.129, 1.441, 13.609], [5.641, 6.095, 14.065], [4.913, 8.676, 20.171], [5.007, 3.993, 16.089], [8.248, 6.21, 13.804], [1.893, 8.025, 15.376], [2.495, 0.016, 21.789], [5.769, 8.571, 15.108], [9.283, 1.636, 17.034], [4.353, 5.399, 15.096], [5.695, 3.036, 13.86], [1.511, 6.885, 17.95], [0.977, 4.96, 13.189], [7.459, 5.395, 19.888], [9.884, 8.192, 19.583], [1.276, 1.675, 15.607], [2.75, 2.234, 13.207], [1.975, 8.725, 20.064], [3.588, 9.201, 14.56], [7.343, 1.373, 17.73], [1.99, -0.151, 13.869], [5.267, 1.721, 20.184], [1.061, 3.461, 20.319], [10.105, 8.636, 16.75], [8.709, 5.436, 15.683], [0.71, 7.258, 16.445], [4.583, 0.257, 13.92], [0.554, 1.671, 17.26], [7.659, 6.968, 21.787]]}, "run_times": ["melt and quench of 2 cells with the learned potential PET-MAD, 64 runs (186 atoms): 4,592 to 6,851 s each on 4 vCPUs (AMD EPYC).", "r²SCAN relaxation, 128 runs (186 atoms): 148 to 1,033 s each on 16 vCPUs (AMD EPYC, Intel Xeon).", "HSE06 single point, 4 runs (186 atoms): 611 to 1,264 s each on 16 vCPUs (AMD EPYC, Intel Xeon)."]}